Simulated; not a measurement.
{"formula": "TiV3O8", "space_group": "Cm", "property": "surface energy and work function", "of": {"face": "(1 0 0)", "terminations": ["O, with V at 0.48 Å and 2 O at 0.89 Å beneath it as cut", "O, with V at 0.53 Å beneath it as cut"]}, "method": {"name": "r²SCAN on a slab", "program": "dft", "known_error": "In our r²SCAN tests on four faces of Fe and Ni, work functions were 0.25 to 1.0 eV too low, and Fe's mean surface energy matched measurement; other magnets' are untested."}, "notes": ["The slab was started in the crystal's magnetic order, and no other was tried at the face.", "The surface stress is rough: in our test on one face of a metal, it went from 0.8 to 1.9 N/m with the mesh and the thickness.", "The moments are sizes, for each element's outermost atoms, however deep those lie. Each is within a sphere whose radius is about 0.4 of its atom's shortest bond, so a change in that bond at the face changes the value by that alone.", "The cut breaks 8.4 V–O (1.78 to 1.83 Å) bonds per nm², for the two new faces together.", "The slab's two sides differ, so its energy and stress are their means, and any pair of numbers is in the order of the terminations.", "In r²SCAN+U (U = 1.4 eV on Ti and 1 eV on V) the crystal has a gap of 0.35 eV. Here it's relaxed and cut without the U, which our slabs keep only for closed shells, or for magnets with a clear gap. The slab's d or f electrons may still have settled in other orbitals than the crystal's, which isn't checked directly.", "The slab's atoms weren't shaken in DFT, so any distortion that orders the orbitals at the face may have been missed. In our tests with a U on six faces whose ions have a choice of orbitals, shaking lowered two surface energies, by 12 and 23%.", "The slab is bare and stoichiometric. A learned potential (PET-OMat) chose its cut and starting positions, from which r²SCAN relaxed it, with its middle held. A reconstruction may have been missed, and no other thickness was tried.", "The remaining notes are on the crystal's structure and ground state.", "Without a U, r²SCAN can turn an insulating oxide or halide with moments into a metal.", "r²SCAN can give a metal moments that are too large, or that the real one lacks, and can choose the wrong order."], "structure": {"cell": {"a": 12.007, "b": 3.697, "c": 6.444, "beta": 106.81}, "sites": [["Ti", "2a", 0, 0, 0], ["V", "2a", 0.0946, 0, 0.5764], ["V", "2a", 0.2953, 0, 0.9794], ["V", "2a", 0.392, 0, 0.5575], ["O", "2a", 0.0602, 0, 0.2848], ["O", "2a", 0.1365, 0, 0.9138], ["O", "2a", 0.2493, 0, 0.6464], ["O", "2a", 0.3339, 0, 0.2908], ["O", "2a", 0.4584, 0, 0.9361], ["O", "2a", 0.5581, 0, 0.5778], ["O", "2a", 0.8262, 0, 0.9839], ["O", "2a", 0.9328, 0, 0.6296]], "relaxed_in": "r²SCAN", "starting_structure": "a calculated one from the Alexandria database", "slab": {"atoms": 48, "thickness_A": 11.5, "surface_cell": {"a": 3.7, "b": 12.89, "gamma": 90.0}}}, "values": {"mean_surface_energy_J_per_m2": 0.9, "work_function_eV": [5.21, 4.71], "mean_tensile_surface_stress_averaged_over_directions_N_per_m": -0.2, "outer_atoms_move_out_from_slab_middle_A": [{"O": 0.03}, {"O": -0.05}], "moment_within_spheres_of_topmost_atoms_μB": [{"V": 0.75}, {"V": 0.74}], "their_moment_within_spheres_in_the_crystal_μB": [{"V": 0.67}, {"V": 0.97}]}, "ground_state": {"method": "r²SCAN", "program": "dft", "energy_above_hull_meV_per_atom": 19, "magnetic_order": "ferromagnetic"}, "notes_on_the_results": {"notes": ["The remaining notes are on the crystal's structure and ground state.", "The crystal's relaxation began in space group Cc with 24 atoms in the primitive cell, and ended within 0.03 Å of the higher symmetry of space group Cm."]}, "run_times": {"this_property": ["The learned potential PET-OMat, first guess at the structure, which DFT may not use (24 atoms): 17 s on 4 vCPUs (Intel Xeon).", "The learned potential PET-OMat, screening and relaxations of candidate slabs, 5 runs: from 9 s (at most 96 atoms) to 6.1 min (at most 96 atoms, 12 faces) on 16 vCPUs, summing to 17 min.", "r²SCAN relaxation in a fixed cell, 4 runs (spin-polarised, cell with vacuum): from 3.0 min (48 atoms, 30 k-points, 9 steps) to 24 min (144 atoms, 9 k-points, 18 steps) on 16 vCPUs, summing to 47 min.", "r²SCAN single point, 5 runs (spin-polarised): from 2.7 min (24 atoms, 825 k-points) to 4.5 min (24 atoms, 900 k-points) on 16 vCPUs, summing to 16 min.", "r²SCAN single point, 2 runs (144 atoms, 25 k-points, spin-polarised, cell with vacuum): 5.2 to 7.5 min each on 32 vCPUs (AMD EPYC).", "Together these used 28 vCPU-hours.", "These runs were for 4 cuts of its faces together."]}}